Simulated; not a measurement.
{"formula": "Li2MnBr4", "space_group": "Cmmm", "property": "effective masses", "method": {"name": "r²SCAN+U without spin–orbit coupling or phonons, as the bare bands' conductivity masses, averaged over each edge's carriers at 300 K", "program": "The DFT code and BoltzTraP2 26.3.1", "known_error": "We have no test on magnets, whose masses depend strongly on the functional and the U."}, "notes": ["A carrier's mass is the harmonic mean over directions.", "The distance to the next band is the least at one k-point, among the states within 0.1 eV of the edge.", "The moments are held in their order, which a real crystal may have lost at 300 K. Another order, even of nearly the same energy, can halve or double a heavy mass.", "Values are capped at 50 mₑ. A heavier mass is only rough, and the interpolation's noise can make it far too light.", "These masses can depend strongly on the U, and with the same U two codes differed by a quarter in one of our tests. Real carriers in such a crystal may hop as small polarons, which are left out.", "The remaining notes are on the crystal's structure and ground state.", "In our tests on five chlorides and bromides, the gap in r²SCAN with a U was up to 1.5 eV too narrow.", "r²SCAN+U can choose the wrong magnetic order, or give one to a crystal that really has none."], "values": {"electron_mass_mₑ": 2.0, "electron_masses_by_direction_mₑ": {"along c": 0.72, "along a": 8.7, "along b": "over 50"}, "electron_density_of_states_mass_mₑ": 3.8, "effective_density_of_conduction_states_at_300_K_per_cm3": 1.9e+20, "distance_to_the_next_conduction_band_of_its_spin_eV": 0.46, "hole_mass_mₑ": 1.7, "hole_masses_by_direction_mₑ": {"along c": 0.65, "along a": 4.6, "along b": "over 50"}, "hole_density_of_states_mass_mₑ": 5.8, "effective_density_of_valence_states_at_300_K_per_cm3": 3.5e+20, "distance_to_the_next_valence_band_of_its_spin_eV": 0.03}, "structure": {"cell": {"a": 7.798, "b": 11.061, "c": 3.885}, "sites": [["Li", "4e", 0.25, 0.25, 0], ["Mn", "2c", 0.5, 0, 0.5], ["Br", "4g", 0.259, 0, 0], ["Br", "4j", 0, 0.2563, 0.5]], "relaxed_in": "r²SCAN+U (U = 1.7 eV on Mn)", "starting_structure": "a calculated one from the Materials Project"}, "ground_state": {"method": "r²SCAN+U", "program": "dft", "energy_above_hull_meV_per_atom": 3, "magnetic_order": "antiferromagnetic"}, "notes_on_the_results": {"notes": ["Electrons: 0.72 mₑ along c, 8.74 along a and 30000 along b, with a harmonic mean of 1.99. Their density-of-states mass, with all bands and valleys, is 3.85 mₑ. At the edge's own wavevector, the next band of its spin lies 0.59 eV higher. Among the states within 0.1 eV of the edge, that vertical distance falls to about 0.46 eV.", "Holes: 0.65 mₑ along c, 4.59 along a and 230 along b, with a harmonic mean of 1.70. Their density-of-states mass, with all bands and valleys, is 5.82 mₑ. At the edge's own wavevector, the next band of its spin lies 0.32 eV lower. Among the states within 0.1 eV of the edge, that vertical distance falls to about 0.03 eV.", "The magnetic cell is twice as large as the crystal's primitive cell. That folds the bands, so the next band can be the same one, brought from another wavevector."]}, "run_times": {"this_property": ["r²SCAN+U single point with band energies, 7 runs (14 atoms, 120 k-points, spin-polarised): from 8 s (bands at 60 k-points) to 32 s (bands at 320 k-points) on 16 vCPUs (AMD EPYC), summing to 2.2 min.", "BoltzTraP2, band interpolation and Boltzmann transport (14 atoms, 8 bands, 524 irreducible k-points): 14 s on 4 vCPUs (AMD EPYC).", "Together these used 37 vCPU-minutes."]}}